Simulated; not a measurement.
{"material": "amorphous Ti₀.₉Sm₀.₁O₁.₁₉N₀.₅₁ on monolayer MoS₂", "family": "amorphous insulators on monolayer channels", "design": {"channel": "MoS2", "host": "Ti", "guest": "Sm", "share": 0.1, "nitrogen": 0.3}, "what": "one periodic stack of amorphous Ti₀.₉Sm₀.₁O₁.₁₉N₀.₅₁ and monolayer MoS₂, with two interfaces", "formula": "Mo12Sm4Ti37H8N22O51S24", "method": "A stack is periodic, with one perfect trigonal prismatic sheet of 12 formula units between the two faces of a film of the insulator. The film was melted and quenched alone by the learned potential PET-MAD, with every mass set to 25 u, and four hydrogens on each face, which extra anions balance (two H₂O in an oxide). Restraints kept it within 21 Å, the anions apart, and each hydrogen on an anion near its face. That potential, with D3's dispersion, laid the sheet on the film and set the stack's height. Then r²SCAN+rVV10 relaxed its atoms for up to about eight steps at Γ, and r²SCAN at one other k-point lined up the sheet and the film's middle by the potentials at their atoms. The insulator's edges are medians over 6 cells of the glass alone, which PET-MAD quenched and r²SCAN relaxed. They are from PBE0 with 1/ε∞ of exact exchange, in one snapshot of PET-MAD's zero-point and 300 K vibrations. The sheet is cut from the 2H crystal, as r²SCAN+rVV10 relaxes that. Its edges are the free sheet's in HSE06, each moved as spin–orbit coupling moves r²SCAN's. The code is our DFT code, but for the crystal, the spin–orbit shifts and the glass's ε∞, which are VASP's.", "check_against_measurements": {"summary": "This method failed its check, against 20 barriers for holes by photoemission on MoS₂ and WS₂ of one or more layers. A change of insulator was 1.31 eV off (root mean square), where 0.5 was allowed and predicting no change gives 1.28. The values were 1.0 eV off, and the worst, one each of TiO₂ and ZnO, 2.5 eV. Three changes of channel on silica were 0.95 eV off, against 0.57. Six conduction edges by internal photoemission were from 0.4 eV too low to 1.4 eV too high. These figures are from before hydrogen was tethered to the anions in the melt. The channel's gap, which the barrier for electrons subtracts, is unchecked, as are the density, the permittivity and the bonds.", "properties": {}}, "known_limit": "Where our DFT code holds a lanthanide's 4f shell in the core, it uses pslibrary's PAW files with an added f projector. That projector was set by agreement with VASP, so a repeat in VASP isn't wholly independent.", "caveats": ["The barriers rest on the dipoles of the film's faces, which the potential and the assumed amount of hydrogen set, and the standard errors leave that out. The potential feels no long-range field, and nothing keeps a film unpolarised. So a stack's barriers are for the film's middle, between faces whose own can differ by 2 eV. An insulator that is grown on a sheet may meet it quite differently, and its screening of the sheet's gap isn't included.", "A stack has a gap if r²SCAN gives it over 0.3 eV at its one k-point. The others are averaged in, and the mean is unsound if they are the majority.", "The learned potential treated Sm as Y. DFT has Sm with its 4f shell in the core, so the edges leave out any 4f levels.", "By our own rule, a cell is partly crystallised if its cations' strongest Bragg peak is over half a perfect crystal's. Glassy ones have 0.15 to 0.4 of it, and some lie between.", "The hybrid's gaps of these glasses can miss those of real films by about 2 eV either way. Silica's is 9.9 eV against a measured 8.9 (Afanas'ev and Stesmans, 2000).", "The quick quench leaves defects in some films, such as molecules of water, or silicon with under four anions."], "against_photoemission": "This very pair wasn't compared. In the check's TiO₂ on monolayer MoS₂, the barrier for holes is within 0.1 eV of one group's measured value. In the check's TiO₂ on multilayer MoS₂, the barrier for holes is 2.49 eV above one group's measured value. Those two groups' measurements conflict by about 2.5 eV, once the calculated change with thickness is allowed for. Nitrogen moves the valence edge, and this design may miss by another amount.", "this_stack": {"electron_barrier_ev": 0.545, "hole_barrier_ev": 0.61, "r2scan_gap_at_one_k_point_ev": 1.961}, "mean_of_all_stacks": {"electron_barrier_ev": 0.571, "hole_barrier_ev": 0.584, "percent_with_a_gap": 93.75}, "partly_crystallised": false, "strongest_bragg_peak_of_the_cations": 0.287, "closest_pair_across_without_hydrogen": {"atoms": "S–O", "angstrom": 2.94}, "hydrogens_on_no_anion": 0, "oxygens_with_two_or_more_hydrogens": 0, "quench_ps": 14.7, "structure_from_learned_potential": {"lattice_angstrom": [[11.0, 0.0, 0.0], [-5.5, 9.526, 0.0], [0.0, 0.0, 22.346]], "sites_fractional": [["Mo", 0.148, 0.6782, 0.0605], ["S", 0.8132, 0.3441, 0.991], ["S", 0.8144, 0.3458, 0.13], ["Mo", 0.3144, 0.0123, 0.0612], ["S", 0.9812, 0.679, 0.9911], ["S", 0.9803, 0.679, 0.1286], ["Mo", 0.1471, 0.1787, 0.0609], ["S", 0.8133, 0.8474, 0.9923], ["S", 0.8139, 0.8455, 0.1309], ["Mo", 0.3139, 0.5112, 0.0607], ["S", 0.9799, 0.1774, 0.9913], ["S", 0.9805, 0.1786, 0.1306], ["Mo", 0.4813, 0.8459, 0.0616], ["S", 0.1478, 0.5115, 0.9909], ["S", 0.1476, 0.5113, 0.1297], ["Mo", 0.4783, 0.3437, 0.0607], ["S", 0.1475, 0.0119, 0.9915], ["S", 0.1469, 0.0121, 0.1306], ["Mo", 0.6465, 0.679, 0.0612], ["S", 0.3132, 0.3451, 0.9911], ["S", 0.3133, 0.3453, 0.1305], ["Mo", 0.8135, 0.0124, 0.0615], ["S", 0.4807, 0.6791, 0.9917], ["S", 0.4797, 0.678, 0.1311], ["Mo", 0.6473, 0.1783, 0.061], ["S", 0.3153, 0.846, 0.9916], ["S", 0.313, 0.8449, 0.1308], ["Mo", 0.813, 0.5108, 0.0603], ["S", 0.4807, 0.178, 0.9915], ["S", 0.481, 0.1793, 0.1307], ["Mo", 0.98, 0.846, 0.0607], ["S", 0.645, 0.5107, 0.992], ["S", 0.6453, 0.511, 0.1293], ["Mo", 0.9804, 0.3444, 0.0605], ["S", 0.6474, 0.012, 0.9917], ["S", 0.6481, 0.0136, 0.131], ["O", 0.8791, 0.5288, 0.5527], ["N", 0.3499, 0.8952, 0.5709], ["O", 0.4184, 0.6398, 0.5822], ["O", 0.0909, 0.2337, 0.4317], ["N", 0.5408, 0.3498, 0.3282], ["Ti", 0.1909, 0.095, 0.3913], ["Ti", 0.916, 0.9305, 0.3044], ["O", 0.9307, 0.0587, 0.5383], ["O", 0.0579, 0.9152, 0.812], ["O", 0.119, 0.9346, 0.443], ["O", 0.0741, 0.4602, 0.3674], ["N", 0.8801, 0.865, 0.6513], ["N", 0.1597, 0.9612, 0.6554], ["Ti", 0.6751, 0.2552, 0.5019], ["N", 0.8131, 0.9933, 0.7498], ["Ti", 0.9841, 0.748, 0.4133], ["O", 0.2757, 0.1095, 0.5556], ["Ti", 0.4888, 0.7682, 0.3127], ["Ti", 0.2037, 0.4289, 0.7502], ["Ti", 0.0237, 0.9677, 0.5948], ["O", 0.8739, 0.8165, 0.3706], ["O", 0.5726, 0.0762, 0.3768], ["N", 0.3224, 0.8317, 0.4538], ["O", 0.5537, 0.6385, 0.3167], ["O", 0.0639, 0.8413, 0.5554], ["Ti", 0.0973, 0.6232, 0.7371], ["O", 0.0522, 0.2364, 0.7547], ["O", 0.6846, 0.9262, 0.6106], ["Ti", 0.9183, 0.16, 0.4682], ["N", 0.4663, 0.116, 0.4773], ["O", 0.5352, 0.8958, 0.7029], ["Ti", 0.5235, 0.9566, 0.4486], ["O", 0.7696, 0.9671, 0.2954], ["Sm", 0.674, 0.7451, 0.4229], ["N", 0.2599, 0.6213, 0.7725], ["O", 0.792, 0.6894, 0.8822], ["Ti", 0.3849, 0.7065, 0.7092], ["N", 0.0147, 0.596, 0.4448], ["Ti", 0.4871, 0.2046, 0.3903], ["O", 0.53, 0.9363, 0.2691], ["O", 0.479, 0.1709, 0.6561], ["Ti", 0.7123, 0.3971, 0.2888], ["O", 0.4769, 0.5369, 0.429], ["O", 0.0312, 0.3071, 0.2612], ["O", 0.804, 0.7009, 0.7549], ["O", 0.6761, 0.5804, 0.6129], ["O", 0.5632, 0.6811, 0.6983], ["N", 0.7286, 0.4391, 0.6913], ["Ti", 0.2748, 0.414, 0.4483], ["O", 0.0256, 0.4411, 0.72], ["O", 0.5361, 0.8143, 0.4963], ["Ti", 0.1877, 0.6496, 0.3999], ["O", 0.7962, 0.6305, 0.4498], ["Ti", 0.8912, 0.4082, 0.3988], ["N", 0.9447, 0.5814, 0.8051], ["Ti", 0.3405, 0.7268, 0.5293], ["O", 0.8021, 0.186, 0.6713], ["Sm", 0.9, 0.4079, 0.6355], ["O", 0.5491, 0.8408, 0.3836], ["O", 0.5692, 0.3615, 0.8034], ["O", 0.0889, 0.6198, 0.2446], ["Ti", 0.7405, 0.408, 0.7723], ["Ti", 0.8268, 0.6622, 0.6748], ["Ti", 0.2003, 0.3495, 0.6042], ["N", 0.2959, 0.489, 0.6766], ["O", 0.3069, 0.6846, 0.3262], ["O", 0.1539, 0.6446, 0.5675], ["Ti", 0.4828, 0.5588, 0.6324], ["Ti", 0.0448, 0.5042, 0.5113], ["Ti", 0.3944, 0.2743, 0.5132], ["N", 0.0713, 0.1, 0.3291], ["N", 0.5961, 0.3894, 0.5277], ["O", 0.7984, 0.5345, 0.2341], ["Sm", 0.0366, 0.0297, 0.7291], ["O", 0.2825, 0.1386, 0.8566], ["Ti", 0.3054, 0.1519, 0.6489], ["Ti", 0.0632, 0.2721, 0.3366], ["O", 0.0603, 0.3801, 0.5835], ["Ti", 0.9598, 0.6579, 0.2773], ["Ti", 0.752, 0.5772, 0.5279], ["N", 0.2708, 0.3996, 0.3435], ["O", 0.285, 0.1815, 0.7334], ["N", 0.891, 0.3175, 0.4834], ["N", 0.4147, 0.3586, 0.6224], ["O", 0.3237, 0.4063, 0.8036], ["N", 0.353, 0.2621, 0.4274], ["Ti", 0.7305, 0.9171, 0.5332], ["O", 0.0945, 0.7504, 0.3521], ["Ti", 0.4627, 0.4597, 0.3522], ["N", 0.2782, 0.3587, 0.5256], ["O", 0.3204, 0.0684, 0.3545], ["Ti", 0.7039, 0.8759, 0.6901], ["O", 0.6915, 0.3235, 0.4228], ["Ti", 0.8589, 0.1812, 0.7449], ["O", 0.9619, 0.8252, 0.2572], ["O", 0.12, 0.167, 0.6344], ["Ti", 0.3773, 0.2794, 0.7997], ["O", 0.2549, 0.7515, 0.6812], ["Sm", 0.5733, 0.0452, 0.6217], ["Ti", 0.1605, 0.8029, 0.6191], ["Ti", 0.9046, 0.7314, 0.8204], ["O", 0.8675, 0.2114, 0.371], ["O", 0.6933, 0.2691, 0.5894], ["N", 0.855, 0.5151, 0.3404], ["O", 0.7787, 0.9833, 0.4459], ["O", 0.6536, 0.069, 0.5172], ["O", 0.7377, 0.7598, 0.524], ["Ti", 0.2884, 0.9621, 0.5052], ["Ti", 0.7063, 0.0923, 0.3204], ["O", 0.7191, 0.2307, 0.2754], ["N", 0.994, 0.6609, 0.6711], ["Ti", 0.5943, 0.3627, 0.6224], ["O", 0.7705, 0.2655, 0.7876], ["N", 0.227, 0.559, 0.4704], ["H", 0.0244, 0.3885, 0.2498], ["H", 0.1721, 0.6463, 0.269], ["H", 0.2759, 0.4902, 0.3276], ["H", 0.4538, 0.9563, 0.2683], ["H", 0.1385, 0.9849, 0.8366], ["H", 0.9737, 0.544, 0.8412], ["H", 0.7223, 0.6206, 0.909], ["H", 0.2854, 0.1549, 0.8991]]}, "structure_after_r2scan": {"lattice_angstrom": [[11.0, 0.0, 0.0], [-5.5, 9.526, 0.0], [0.0, 0.0, 22.346]], "sites_fractional": [["Mo", 0.1237, 0.6757, 0.0558], ["S", 0.7894, 0.3423, 0.986], ["S", 0.7907, 0.3435, 0.1259], ["Mo", 0.2889, 0.0082, 0.057], ["S", 0.9571, 0.6764, 0.9859], ["S", 0.9571, 0.676, 0.1248], ["Mo", 0.1227, 0.1757, 0.0565], ["S", 0.7892, 0.8438, 0.9872], ["S", 0.7897, 0.8425, 0.1267], ["Mo", 0.2898, 0.5087, 0.0559], ["S", 0.9561, 0.1751, 0.9862], ["S", 0.956, 0.1761, 0.1263], ["Mo", 0.4566, 0.843, 0.0565], ["S", 0.1234, 0.5088, 0.9857], ["S", 0.1233, 0.5084, 0.1253], ["Mo", 0.4552, 0.3422, 0.0571], ["S", 0.1228, 0.0089, 0.9869], ["S", 0.1221, 0.0089, 0.1267], ["Mo", 0.6228, 0.6758, 0.0565], ["S", 0.2894, 0.3417, 0.9864], ["S", 0.2886, 0.3426, 0.1268], ["Mo", 0.7895, 0.0095, 0.0567], ["S", 0.4568, 0.6764, 0.9865], ["S", 0.4558, 0.6756, 0.1265], ["Mo", 0.6238, 0.176, 0.0565], ["S", 0.2904, 0.8434, 0.9864], ["S", 0.289, 0.8413, 0.1267], ["Mo", 0.7892, 0.5091, 0.0558], ["S", 0.4561, 0.1755, 0.9878], ["S", 0.4567, 0.1755, 0.1269], ["Mo", 0.956, 0.8427, 0.0563], ["S", 0.62, 0.5072, 0.9871], ["S", 0.623, 0.5093, 0.1263], ["Mo", 0.9564, 0.3423, 0.0557], ["S", 0.6233, 0.0094, 0.9866], ["S", 0.6234, 0.0098, 0.1266], ["O", 0.8842, 0.5297, 0.5508], ["N", 0.3529, 0.8907, 0.5731], ["O", 0.4141, 0.6229, 0.5824], ["O", 0.0974, 0.2323, 0.4309], ["N", 0.551, 0.3508, 0.3296], ["Ti", 0.1989, 0.0944, 0.3906], ["Ti", 0.9235, 0.9305, 0.303], ["O", 0.937, 0.0579, 0.5391], ["O", 0.0719, 0.9153, 0.8262], ["O", 0.1262, 0.9363, 0.4433], ["O", 0.0819, 0.4569, 0.3696], ["N", 0.8908, 0.8702, 0.6513], ["N", 0.1734, 0.9643, 0.6592], ["Ti", 0.6863, 0.2598, 0.5041], ["N", 0.8162, 0.9936, 0.7547], ["Ti", 0.9941, 0.7513, 0.414], ["O", 0.2915, 0.1138, 0.5593], ["Ti", 0.4888, 0.766, 0.3135], ["Ti", 0.2118, 0.4279, 0.7558], ["Ti", 0.035, 0.9753, 0.5973], ["O", 0.885, 0.8129, 0.3677], ["O", 0.5804, 0.0792, 0.3785], ["N", 0.3253, 0.8324, 0.4563], ["O", 0.5556, 0.6376, 0.3184], ["O", 0.0814, 0.8514, 0.5568], ["Ti", 0.1064, 0.6247, 0.7416], ["O", 0.0588, 0.2353, 0.7573], ["O", 0.685, 0.9194, 0.6115], ["Ti", 0.9253, 0.1599, 0.4684], ["N", 0.4722, 0.1174, 0.48], ["O", 0.5415, 0.8971, 0.7065], ["Ti", 0.5245, 0.9593, 0.4502], ["O", 0.7734, 0.9631, 0.2996], ["Sm", 0.6799, 0.7463, 0.4209], ["N", 0.2671, 0.6233, 0.7783], ["O", 0.7713, 0.6753, 0.8793], ["Ti", 0.3908, 0.7047, 0.7142], ["N", 0.0209, 0.595, 0.4436], ["Ti", 0.4948, 0.2059, 0.3894], ["O", 0.534, 0.9357, 0.2702], ["O", 0.4899, 0.1822, 0.6618], ["Ti", 0.7187, 0.395, 0.2865], ["O", 0.4779, 0.5343, 0.4292], ["O", 0.0309, 0.3059, 0.2616], ["O", 0.848, 0.7388, 0.7569], ["O", 0.6875, 0.5849, 0.6157], ["O", 0.5774, 0.6871, 0.7022], ["N", 0.7373, 0.4482, 0.6959], ["Ti", 0.2797, 0.4111, 0.4494], ["O", 0.0352, 0.4442, 0.7249], ["O", 0.5392, 0.817, 0.4994], ["Ti", 0.1918, 0.6449, 0.3989], ["O", 0.8083, 0.6343, 0.451], ["Ti", 0.8956, 0.4047, 0.3991], ["N", 0.9469, 0.58, 0.8082], ["Ti", 0.3463, 0.7235, 0.5296], ["O", 0.8134, 0.1828, 0.6733], ["Sm", 0.9168, 0.4115, 0.6356], ["O", 0.5433, 0.839, 0.3847], ["O", 0.5802, 0.3732, 0.8077], ["O", 0.092, 0.6236, 0.2417], ["Ti", 0.749, 0.4085, 0.7761], ["Ti", 0.8407, 0.671, 0.677], ["Ti", 0.2208, 0.3573, 0.6037], ["N", 0.3107, 0.4973, 0.6845], ["O", 0.3058, 0.6785, 0.3241], ["O", 0.1561, 0.6434, 0.5686], ["Ti", 0.4964, 0.5649, 0.6355], ["Ti", 0.0529, 0.5072, 0.5111], ["Ti", 0.406, 0.2692, 0.5116], ["N", 0.0775, 0.0992, 0.3289], ["N", 0.6016, 0.3921, 0.5294], ["O", 0.7997, 0.5378, 0.2342], ["Sm", 0.0417, 0.0187, 0.7372], ["O", 0.3059, 0.1422, 0.8605], ["Ti", 0.3131, 0.1569, 0.6536], ["Ti", 0.0666, 0.2694, 0.3363], ["O", 0.0794, 0.3845, 0.5833], ["Ti", 0.9644, 0.6598, 0.277], ["Ti", 0.7571, 0.5797, 0.5286], ["N", 0.2738, 0.3963, 0.3414], ["O", 0.2927, 0.1878, 0.7373], ["N", 0.9005, 0.3174, 0.486], ["N", 0.4247, 0.367, 0.6273], ["O", 0.3289, 0.407, 0.8109], ["N", 0.362, 0.2646, 0.425], ["Ti", 0.7363, 0.9175, 0.5347], ["O", 0.0976, 0.7482, 0.3507], ["Ti", 0.4651, 0.4564, 0.3524], ["N", 0.2864, 0.3513, 0.5248], ["O", 0.3281, 0.0669, 0.3547], ["Ti", 0.7064, 0.8819, 0.6932], ["O", 0.6998, 0.325, 0.4258], ["Ti", 0.867, 0.1816, 0.748], ["O", 0.9678, 0.827, 0.2542], ["O", 0.1349, 0.1727, 0.6341], ["Ti", 0.3884, 0.2845, 0.8036], ["O", 0.2602, 0.7448, 0.6835], ["Sm", 0.5748, 0.0456, 0.6232], ["Ti", 0.1682, 0.8039, 0.6217], ["Ti", 0.9137, 0.7341, 0.8275], ["O", 0.8721, 0.2109, 0.3726], ["O", 0.7004, 0.2756, 0.5925], ["N", 0.8619, 0.5049, 0.3384], ["O", 0.7825, 0.9831, 0.4472], ["O", 0.6625, 0.0735, 0.5182], ["O", 0.7398, 0.7581, 0.5253], ["Ti", 0.2889, 0.9583, 0.5091], ["Ti", 0.7101, 0.0906, 0.3211], ["O", 0.7235, 0.2267, 0.2743], ["N", 0.0026, 0.6629, 0.673], ["Ti", 0.6047, 0.3683, 0.6275], ["O", 0.7736, 0.263, 0.7898], ["N", 0.234, 0.5589, 0.4706], ["H", 0.0268, 0.3884, 0.2491], ["H", 0.1751, 0.6468, 0.2659], ["H", 0.2783, 0.4857, 0.3247], ["H", 0.4584, 0.9563, 0.2669], ["H", 0.1549, 0.9874, 0.8487], ["H", 0.9706, 0.5407, 0.8453], ["H", 0.6713, 0.6271, 0.8718], ["H", 0.357, 0.1468, 0.8968]]}, "definitions": "The barrier for holes is the channel's valence edge less the insulator's, and that for electrons is the insulator's conduction edge less the channel's. By our own rule, the glass's valence edge passes over one filled level for every 20 anions, which in oxides usually puts it 0.2 to 0.7 eV under the highest, and with nitrogen can put it further. Its conduction edge passes over up to as many empty levels that are spread over fewer than ten atoms.", "run_times": ["r²SCAN and HSE06 on the channel in our DFT code, 2 runs (3 to 12 atoms): 8 to 30 s each on 16 vCPUs (AMD EPYC, Intel Xeon).", "melt, quench and vibrations of the glass with PET-MAD, 6 runs (105 atoms): 2,198 to 2,518 s each on 4 vCPUs (AMD EPYC).", "r²SCAN relaxation of the glass in our DFT code, 6 runs (105 atoms): 183 to 1,029 s each on 16 vCPUs (AMD EPYC, Intel Xeon).", "levels of the glass in our DFT code, once with HSE06 and twice with dielectric-dependent PBE0, 6 runs (105 atoms): 328 to 604 s each on 16 vCPUs (AMD EPYC, Intel Xeon).", "melt and quench of the film with PET-MAD, 16 runs (122 atoms): 1,576 to 4,232 s each on 4 vCPUs (AMD EPYC).", "relaxation of the sheet on the film with PET-MAD and D3, 16 runs (158 atoms): 434 to 843 s each on 4 vCPUs (AMD EPYC).", "r²SCAN+rVV10 relaxation of the stack in our DFT code, 16 runs (158 atoms): 72 to 212 s each on 16 vCPUs (AMD EPYC, Intel Xeon)."]}